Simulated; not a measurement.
{"formula": "Sr2Ir4GeAs3", "space_group": "P-4m2", "property": "optical response and colour of a metal", "method": {"name": "r²SCAN", "program": "dft", "known_error": "In our tests on 21 metals, its reflectance near 633 nm missed the measured one by 4 percentage points in the median, but by 19 to 28 in copper, TiN and AuAl₂, and in an earlier test by 38 in VN."}, "notes": ["The spectrum is that of independent particles, without local fields or spin–orbit coupling. The free electrons' damping isn't calculated, but taken as 0.1 eV. The transitions between bands are smeared by 0.1 eV, and their lifetimes, which would smooth peaks and dips, are left out.", "A reflectance is a flat surface's at normal incidence, and the colour is that of its mirror reflection in daylight. They and ε are means over polarisations. The film is free-standing and has that mean ε, and the sunlight is AM1.5G. The sphere is far smaller than the wavelength, and a value for a range is a mean over photon energy.", "The lowest plasmon is taken as the first energy at which ε₁ rises through zero with an ε₂ under 2, or under 5 if that zero is sharp. The strongest peak of energy loss can lie far higher. Over 8 eV ε₁ often grazes zero, so the plasmon can be many eV wide, and another zero could have counted. Its energy hasn't been tested against measurement."], "structure": {"cell": {"a": 4.273, "c": 10.215}, "sites": [["Sr", "2g", 0, 0.5, 0.2554], ["Ir", "1a", 0, 0, 0], ["Ir", "1b", 0.5, 0.5, 0], ["Ir", "2g", 0, 0.5, 0.6227], ["Ge", "1c", 0.5, 0.5, 0.5], ["As", "1d", 0, 0, 0.5], ["As", "2g", 0, 0.5, 0.8649]], "relaxed_in": "r²SCAN", "starting_structure": "a calculated one from the Alexandria database"}, "values": {"unscreened_plasma_energy_of_free_electrons_eV": 3.56, "least_unscreened_plasma_energy_over_polarisations_eV": 1.9, "polarisation_of_plasmon_and_onset": "across c", "lowest_plasmon_eV": 17.25, "interband_onset_eV": null, "reflectance_percent": {"450 nm": 42, "550 nm": 47, "633 nm": 52, "650 nm": 53}, "permittivity_at_633_nm": {"ε1": -3.0, "ε2": 13}, "interband_ε2": {"0.5 eV": 50, "0.75 eV": 47, "1 eV": 37, "1.25 eV": 32, "1.5 eV": 21, "2 eV": 12, "3 eV": 9.3, "5 eV": 6.5}, "plasmonic_quality_−ε1/ε2_at_633_nm": 0.24, "colour_CIELAB": {"L*": 74, "a*": 2, "b*": 6, "C*": 7}, "sunlight_absorbed_by_an_opaque_piece_percent": 44, "daylight_through_a_10_nm_film_percent": 36, "width_of_hyperbolic_range_eV": 0.0, "absorption_of_a_small_sphere_in_water_um2_per_um3": {"400 to 700 nm": 22, "700 to 1350 nm": 6.0}, "mean_interband_ε2_from_800_to_2500_nm": 37}, "ground_state": {"method": "r²SCAN", "program": "dft", "energy_above_hull_meV_per_atom": 69, "magnetic_order": "none"}, "notes_on_the_results": {"notes": ["The free electrons' plasma energy is 3.56 eV (4.2 across c and 1.9 along c). The plasmon is given for light polarised across c, where the crystal conducts best. That polarisation's ε₁ first rises through zero at 1.13 eV, but with an ε₂ of 23 that is too damped to count as a plasmon. The lowest zero that is sharp, or has little loss, is the plasmon at 17.25 eV.", "Up to 8 eV, the mean ε₂ of the transitions between bands has a local peak of 8.7 at 6.5 eV. For light polarised across c, the ε₂ of the transitions between bands is already over 1 at 0.3 eV, the lowest energy that is looked at, so no onset is given. A clear window, in which it stays under 1 just above the plasmon, is looked for only where the plasmon lies under 5 eV.", "At 633 nm, by axis, ε is 0.21 + 13i across c and −9.4 + 13i along c. Depending on the polarisation, it reflects 46% across c and 65% along c, a contrast of 19 points.", "Between 0.5 and 5 eV, a small sphere of it in water absorbs with its most prominent peak at 3.18 eV, where its cross-section for each volume is 35 μm² per μm³ and ε is 0.33 + 6.5i for the polarisation that absorbs most. The sphere's plasmon needs ε₁ near −3.5 and a small ε₂.", "From 0.3 eV, the lowest energy that is looked at, to 0.87 eV, ε₁ is negative for one polarisation and positive for another, and that is the widest of several such stretches. But to count as hyperbolic it has to be larger in size than ε₂ in both, and no such range is 0.05 eV wide. Within that stretch it comes nearest at 0.40 eV, where ε is −82 + 83i across c and 60 + 71i along c."]}, "run_times": {"this_property": ["r²SCAN single point with independent-particle optics (10 atoms, 294 k-points, 147-point k-mesh for the optics, 161 bands, k·p interpolation between the k-points): 1.8 min on 4 vCPUs (AMD EPYC)."]}}